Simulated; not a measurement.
{"formula": "FeCoNiZn", "space_group": "F-43m", "property": "orbital make-up of the electronic states", "method": {"name": "r²SCAN, with Löwdin's projections of the states", "program": "our DFT code", "known_error": "In our tests on 61 crystals, our DFT code and VASP agreed within 0.05 eV on a centre and 1 point on a share nine times in ten, but another choice of orbitals often changes a share by 10 to 60% of itself, and typically moves a centre by 0.1 eV, or by 0.3 for an early metal's d and 0.7 for a metal's p."}, "notes": ["Our DFT code projects the states on free atoms' orbitals, made orthogonal by Löwdin's method, and our own script averages over energy, so counts and shares are approximate.", "A shell's centre is the mean energy of the middle 80% of its filled states, over all its element's atoms, and its marks are the means around their 10% and 90% points. Its count includes its share of the bonds, so a formally empty shell has one too.", "In our tests against measurement (in arXiv:1505.05245 and arXiv:2007.11150), r²SCAN put the d states of Zn and Cd 1.6 to 3.2 eV too high.", "Energies are from the Fermi level, and states are counted down to −12 eV, or −17 for Zn 3d. A shell may have gaps between its marks, so its centre is a mean and needn't be a level. Weight in a distant band can pull a mark far out, and the centre too.", "Densities of states are of both spins, and are converged to about 5%, except beside narrow peaks and in dips. Those at the Fermi level are averaged over about 0.1 eV, so beside a steep edge they take in its tail.", "The remaining notes are on the crystal's structure and ground state.", "r²SCAN puts the magnetic metals Cr, Fe and Co too low in energy beside many of their compounds, so one that has been made can seem unstable, most of all where that element is among its competing phases.", "r²SCAN can give a metal moments that are too large, or that the real one lacks, and can choose the wrong order."], "caution": "Some of these results are doubtful; see the notes after them.", "structure": {"cell": {"a": 5.685}, "sites": [["Fe", "4a", 0, 0, 0], ["Co", "4c", 0.25, 0.25, 0.25], ["Ni", "4d", 0.75, 0.75, 0.75], ["Zn", "4b", 0.5, 0.5, 0.5]], "relaxed_in": "r²SCAN", "starting_structure": "a calculated one from the Open Quantum Materials Database"}, "values": {"filled_shells": {"Fe 3d": {"electrons_per_atom": 6.7, "centre_eV": -3.35, "lower_mark_eV": -5.1, "upper_mark_eV": -1.5}, "Co 3d": {"electrons_per_atom": 7.9, "centre_eV": -2.32, "lower_mark_eV": -4.4, "upper_mark_eV": -0.9}, "Ni 3d": {"electrons_per_atom": 8.9, "centre_eV": -2.36, "lower_mark_eV": -4.1, "upper_mark_eV": -1.1}, "Zn 3d": {"electrons_per_atom": 10.0, "centre_eV": -7.38, "lower_mark_eV": -7.6, "upper_mark_eV": -6.7}}, "states_at_the_fermi_level_per_eV_per_atom": 0.19, "mean_states_per_eV_per_atom_in_ranges_from_the_fermi_level": {"−1.5 to 0 eV": 0.76, "−0.3 to 0 eV": 0.26, "0 to 0.3 eV": 0.17, "0 to 1.5 eV": 0.7}, "shares_at_the_fermi_level_percent": {"Co 3d": 20, "Ni 3d": 17, "Fe 3d": 12, "Zn 3d": 1, "the rest": 50}, "states_at_the_fermi_level_per_eV_per_atom_of_its_element": {"Fe 3d": 0.095, "Co 3d": 0.15, "Ni 3d": 0.13, "Zn 3d": 0.009}}, "ground_state": {"method": "r²SCAN", "program": "our DFT code", "energy_above_hull_meV_per_atom": 78, "magnetic_order": "ferromagnetic"}, "notes_on_the_results": {"notes": ["Within 1.5 eV of the Fermi level the density of states, per eV and atom and averaged over about 0.1 eV, is highest (1.50) at the lower end of that range. Within 1.5 eV of the Fermi level it is lowest (0.16) at +0.15 eV.", "The rest of the states lies in shells that aren't named, such as most elements' outer s, or in no orbital, as between the atoms. At the Fermi level it is so large that the named shells are a poor description. Most metals' empty p shells aren't projected on, so their neighbours' counts and shares take in part of that weight."]}, "run_times": {"this_property": ["Our DFT code, r²SCAN single point with density of states (4 atoms, 11×11×11 k-mesh, 20×20×20 k-mesh for the density of states, spin-polarised): 38 s on 4 vCPUs (AMD EPYC)."]}}